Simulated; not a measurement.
{"formula": "K2Ni3S4", "space_group": "Fddd", "property": "spin–orbit splittings at the band edges", "method": {"name": "r²SCAN with spin–orbit coupling", "program": "dft", "known_error": "In our tests on 11 semiconductors with no atom heavier than tellurium, r²SCAN's split-off energies were typically 5% under the measured ones (in Carrier and Wei, arXiv:cond-mat/0403409), while its gaps are usually too narrow, and its spin splittings have had only one test against measurement (Sakano et al., arXiv:1205.3005)."}, "notes": ["The bands, and so the gap, were made self-consistent with spin–orbit coupling, with no atom moved.", "The crystal has an inversion, which with time reversal keeps every level twofold, so no band's spins are split.", "Coordinates of k are in the reciprocal axes of the conventional cell."], "structure": {"origin_choice": 2, "cell": {"a": 5.717, "b": 10.016, "c": 26.219}, "sites": [["K", "16g", 0.125, 0.125, 0.5458], ["Ni", "8a", 0.125, 0.125, 0.125], ["Ni", "16g", 0.125, 0.125, 0.3744], ["S", "32h", 0.121, 0.2912, 0.0699]], "relaxed_in": "r²SCAN", "starting_structure": "a measured one from the Crystallography Open Database"}, "values": {"r²SCAN_gap_without_the_coupling_eV": 0.97, "r²SCAN_gap_with_the_coupling_eV": 0.97, "valence_top_at": "near k = (0.67, 0, 0)", "conduction_bottom_at": "near k = (0.22, 0.64, 0.01)", "valence_spin_splitting_meV": 0, "valence_spin_splitting_coefficient_α_eV_Å": 0, "conduction_spin_splitting_meV": 0, "conduction_spin_splitting_coefficient_α_eV_Å": 0}, "ground_state": {"method": "r²SCAN", "program": "dft", "energy_above_hull_meV_per_atom": 0, "magnetic_order": "none"}, "notes_on_the_results": {"notes": ["Without the coupling, neither edge is a threefold level that lies clear of the other bands, so no split-off energy is given.", "The remaining notes are on the crystal's structure and ground state.", "At its size, the gap in r²SCAN is typically 20 to 40% too narrow, by our tests, and can be under half the real one."]}, "run_times": {"this_property": ["r²SCAN+SOC single point with band energies (18 atoms, 36 k-points, with a search for the band edges over many further k-points): 21 s on 16 vCPUs (AMD EPYC)."]}}